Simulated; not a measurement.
{"property": "migration barrier of a dopant or an impurity", "host": "CoSi2", "host_structure": "fluorite-type", "guest": "Zn", "defect": "Zn on a site of Co, paired with a vacancy of Co", "definition": "The highest point of the lowest path that was found on which the guest can travel without end in at least one direction, counted from the defect's lowest form (a form is a relaxed local minimum). As for diffusion in equilibrium, the path needn't pass through that form, though a guest that starts there has to get out of it first. Only paths on which the vacancy stays within 5.2 Å of the guest's site count, so the path has any way that the vacancy needs round the guest as well as their exchange. At most one host atom may be on a site of another element, and it has to stay near the guest. It leaves out the energy to form the vacancy.", "method": "Plane-wave PAW DFT in our DFT code, on the host's r²SCAN lattice, with the supercell fixed and all atoms free. Forms were relaxed from many starts and joined by climbing-image elastic bands, in r²SCAN at 420 eV, in 96 sites with 2×2×2 k-points. In all it took 45 relaxations and 59 bands in r²SCAN. r²SCAN's barrier is from single points on the deciding structures, at 520 eV with 5×5×5 k-points. It has no spin polarisation. There is no zero-point, thermal, spin–orbit or added dispersion term.", "known_errors": "r²SCAN missed 10 measured activation energies of solutes in Cu and Al by 0.23 eV on average (at worst 0.56 too low). No other host was checked. The search can miss a lower form or path. A second one, with other random starts and twice the effort, moved 3 of 97 barriers by over 0.1 eV. VASP, on the same structures, came within 0.02 eV of 18 r²SCAN barriers of closed-shell defects in hosts with a gap, on average, and 0.11 at worst.", "migration_barrier_eV": {"r2SCAN": 3.03}, "r2SCAN_barrier_is_for_travel": "in all three dimensions", "highest_hop_in_which_the_guest_moves": {"top_over_the_lowest_form_eV": {"r2SCAN": 2.23}, "top_over_its_own_lower_end_in_r2SCAN_as_relaxed_eV": 2.2}, "directions": {"about": "These are r²SCAN's as relaxed, and those by extent count from form A. Directions and planes are in the conventional cell, and stand for their equivalents, which together may span more dimensions than one path does. All but the lowest had a lighter search, and so are upper bounds.", "r2SCAN_barriers_by_extent_of_travel_eV": {"in all three dimensions": 3.03}}, "path": {"about": "Structures and energies here are r²SCAN's as relaxed, before the final single points, and energies count from form A. A letter stands for all of a form's copies by symmetry, and a hop may be taken either way. Up to five of the lowest forms are listed, with those on the path. Other atoms than those named may lie well off their sites.", "forms": {"A": {"r2SCAN_energy_eV": 0.0, "is": "Zn on a site of Co, with a site of Co empty 3.8 Å from its own. Nearest to the guest are 8 Si at 2.44 to 2.45 Å."}, "B": {"r2SCAN_energy_eV": 0.19, "is": "Zn 0.4 Å from a site of Si, with a site of Co empty 2.3 Å from its own, and a host atom on another element's site. Nearest to the guest are 2 Co at 2.42 Å, 4 Si at 2.47 to 2.58 Å and 3 Si at 2.79 to 2.98 Å."}, "C": {"r2SCAN_energy_eV": 1.51, "is": "Zn 0.4 Å from a site of Si, with a site of Co empty 2.3 Å from its own, and a host atom on another element's site. Nearest to the guest are 5 Si at 2.34 to 2.76 Å and 2 Co at 2.43 to 2.55 Å."}, "D": {"r2SCAN_energy_eV": 1.52, "is": "Zn on a site of Co, with a site of Co empty 3.8 Å from its own. Nearest to the guest are 8 Si at 2.40 to 2.47 Å."}, "E": {"r2SCAN_energy_eV": 1.54, "is": "Zn 0.4 Å from a site of Si, with a site of Co empty 2.3 Å from its own, and a host atom on another element's site. Nearest to the guest are 2 Co at 2.29 to 2.34 Å and 4 Si at 2.42 to 2.58 Å."}, "F": {"r2SCAN_energy_eV": 1.7, "is": "Zn between the sites, which leaves two sites empty, 3.8 Å apart. Nearest to the guest are 8 Si at 2.44 to 2.50 Å and at least 4 Co at 2.47 to 2.54 Å."}}, "hops": [{"hop": 1, "between": ["A", "F"], "largest_moves": "Zn by 2.7 Å", "r2SCAN_energies_along_it_eV": [0.0, 0.2, 0.81, 1.56, 1.98, 2.2, 2.09, 1.84, 1.7]}, {"hop": 2, "between": ["A", "D"], "largest_moves": "Co by 2.6 Å", "r2SCAN_energies_along_it_eV": [0.0, 0.28, 1.27, 2.52, 3.03, 2.6, 1.79, 1.52], "is_the_highest": true}], "a_sequence_of_hops_that_repeats": [1, 1, 2, 2], "at_the_highest_saddle": "Nearest to the guest are 8 Si at 2.35 to 2.50 Å."}, "r2SCAN_as_relaxed_by_sites_in_the_supercell_eV": {"96": 3.02}, "structures": {"about": "The cells are the host's r²SCAN ones. The atoms are those within 4.5 Å of the guest, in Å from it, as r²SCAN relaxed them. The saddle needn't lie beside the lowest form.", "space_group": "Fm-3m (225)", "conventional_cell_ang": [[5.315, 0.0, 0.0], [0.0, 5.315, 0.0], [0.0, 0.0, 5.315]], "supercell_ang": [[0.0, -10.63, 0.0], [-10.63, 0.0, 0.0], [0.0, 0.0, -10.63]], "lowest_form": ["Zn 0.00 0.00 0.00", "Si -1.39 -1.42 1.40", "Si 1.42 1.39 1.40", "Si 1.42 1.39 -1.41", "Si -1.39 -1.42 -1.41", "Si -1.47 1.47 -1.29", "Si -1.48 1.48 1.28", "Si 1.41 -1.41 1.43", "Si 1.41 -1.41 -1.44", "Co -0.04 2.64 2.60", "Co -2.64 0.04 2.60", "Co -0.04 2.64 -2.60", "Co -2.64 0.04 -2.60", "Co 2.64 -2.64 0.00", "Co 2.67 2.66 0.00", "Co -2.66 -2.67 0.00", "Co 2.66 0.00 2.67", "Co 0.00 -2.66 2.67", "Co 0.00 -2.66 -2.67", "Co 2.66 0.00 -2.67", "Si 1.32 1.34 3.99", "Si -1.34 -1.32 3.99", "Si -1.34 -1.32 -3.99", "Si 1.32 1.34 -3.99", "Si -1.33 1.33 3.99", "Si -1.33 1.33 -4.00", "Si -1.33 -3.99 1.34", "Si 3.99 1.33 1.34", "Si -1.33 -3.99 -1.35", "Si 3.99 1.33 -1.35", "Si 1.32 -4.01 1.33", "Si 4.01 -1.32 1.33", "Si 1.32 -4.01 -1.33", "Si 4.01 -1.32 -1.33", "Si -4.01 -1.35 1.33", "Si 1.35 4.01 1.33", "Si -4.01 -1.35 -1.33", "Si 1.35 4.01 -1.33", "Si 1.33 -1.33 4.01", "Si 1.33 -1.33 -4.02", "Si -4.02 1.34 1.33", "Si -4.02 1.34 -1.33", "Si -1.34 4.02 1.33", "Si -1.34 4.02 -1.33"], "highest_saddle": ["Zn 0.00 0.00 0.00", "Si -1.56 1.40 -1.05", "Si 1.37 -1.36 1.40", "Si 1.33 1.43 1.41", "Si 1.33 -1.41 -1.44", "Si 1.19 1.49 -1.48", "Si -1.49 -1.35 -1.40", "Si -1.52 -1.37 1.36", "Si -1.53 1.46 1.32", "Co 2.48 0.08 -2.69", "Co -0.09 -2.59 2.60", "Co 2.49 2.70 -0.06", "Co 2.59 -2.62 -0.03", "Co 2.62 0.05 2.65", "Co -0.14 2.69 2.59", "Co -0.11 -2.62 -2.68", "Co -2.70 0.20 -2.59", "Co -2.76 0.08 2.59", "Co -2.76 -2.62 -0.05", "Co -1.59 2.71 -2.77", "Si 3.84 1.35 -1.35", "Si 3.90 -1.27 -1.37", "Si 3.89 1.39 1.30", "Si 1.24 -3.94 -1.34", "Si 3.94 -1.29 1.31", "Si 1.24 1.37 3.94", "Si 1.25 -3.96 1.30", "Si 1.28 -1.31 3.96", "Si -1.42 -3.94 1.31", "Si -1.44 -1.29 3.95", "Si -1.43 1.36 3.95", "Si -1.43 -3.96 -1.36", "Si 1.25 -1.33 -4.05", "Si 1.25 4.06 1.33", "Si -1.42 -1.30 -4.01", "Si 1.22 1.36 -4.08", "Si 1.24 4.09 -1.33", "Si -4.11 -1.30 1.29", "Si -4.09 -1.27 -1.36"]}, "warnings_in_any_run_including_those_set_aside": {"cutoff_below_recommended": "The cutoff of 420 eV is below the recommended 500 eV.", "neb_end_point": "The last end point is at least 1.863 eV higher than another geometry on the same side of the energy maximum, so the barrier from this end point is underestimated."}, "run_times": ["a stretch of the search, which is many r²SCAN relaxations and elastic bands, in our DFT code, 4 runs (95 atoms): 2,693 to 6,239 s each on 16 vCPUs (AMD EPYC).", "r²SCAN single point, at the higher cutoff and on the finer mesh, in our DFT code, 6 runs (95 atoms): 251 to 288 s each on 16 vCPUs (AMD EPYC)."]}